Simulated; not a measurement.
{"title": "The residual resistivity of IrAl (CsCl type) with Cl on sites of Ir, 11.8 for each 100 of all its sites, which is 24% of its Ir sites", "composition, at.%": {"Ir": 38.2, "Al": 50.0, "Cl": 11.8}, "the perfect crystal": "IrAl (CsCl type), Pm-3m (221)", "series": ["The residual resistivity of IrAl (CsCl type) with Cl on sites of Ir", "The residual resistivity of IrAl (CsCl type) with defects, about 12 for each 100 of all the crystal's sites", "The residual resistivity of aluminides with Cl on sites of the other element, about 12 for each 100 of all the crystal's sites"], "method": "The Kubo–Greenwood formula, summed by our own script on the levels and velocities of plane-wave PAW DFT in VASP 6.6.1, in r²SCAN, PBEsol and LDA, all on structures that PBEsol relaxed at 400 eV on 2×2×2 k-points. Each method has one self-consistent run on each cell, on 8 other inequivalent k-points, at 400 eV, with a Gaussian smearing of 0.1 eV and the PBE PAW datasets Al, Cl and Ir. The runs have no spin, and no moments were tried. A periodic cell conducts perfectly by itself, so each one's conductivity, as a mean over directions, was summed with an added scattering rate η of 0.1 to 0.5 eV (a Lorentzian's half width), and fitted to 1/(ρ + aη) + cη. The result is the cells' mean ρ, and the extrapolation is our own. The atoms are at rest, so it leaves out phonons, as well as grain boundaries, surfaces, spin–orbit coupling and localisation beyond the cell.", "structures found by": "Three supercells of different shapes each had 106 Ir and 106 Al sites. In each, 25 random Ir atoms were replaced by Cl. Each cell was shaken and relaxed on the learned potential PET-MAD, and PBEsol then relaxed its atoms and its cell. The disorder is frozen in, and wasn't annealed. We didn't calculate whether the crystal would hold so much, or would hold it in this form, so a real film may instead have other defects, clusters or a second phase.", "our tests": "We compared about 680 of our results with about 3 defects for each 100 sites, in PBEsol, with the dilute limit by another method and program, which they needn't match exactly. In hosts with ample carriers, about 530 defects with no spin gave a median of 0.99 times that limit, with four fifths between 0.78 and 1.22 times, and all between 0.3 and 2.5. Another 70 weak scatterers, whose limit is under 5 µΩ·cm, gave 0.8 to 2.3 times, and 34 that were run with spin 0.2 to 1.9. In semimetals and other hosts with few carriers, 46 gave 0.1 to 3.3 times. That leaves out the cases that we call unresolved and ten whose guests lay in another place, and no larger amount was compared. The functionals share these errors, so their spread is no bound on them.", "lab check": "This method narrowly passed its lab check on crystals. r²SCAN (or PBEsol, for three with moments) was off by a factor of 1.32 on average, where our limit for passing is 1.35, against the measured residual resistivities of 21 crystals with 2 to 26% of vacancies or solutes. It gave 0.6 to 1.3 times the measured value, but 3.5 times for one nitride whose perfect crystal is unstable. It put in the right order all ten pairs that differ only in amount, and whose measured values differ by over 20%. None had interstitials or exchanged atoms, and none was of NiAl, TiN, Ru, Mo, Rh or Ir.", "doubts": ["Spin–orbit coupling, which these values lack, raised the resistivity of a lone defect of their sort by 16% in our other runs.", "Some of these results are doubtful; see the notes after them."], "results": {"r²SCAN": {"the residual resistivity, in µΩ·cm": 294, "the same from each cell alone, µΩ·cm": [270, 359, 252], "the same from η of 0.2 to 0.6 eV, µΩ·cm": 294, "the same for the perfect crystal, which should give zero, µΩ·cm": 1.2, "states at the Fermi level, per eV and atom": 0.23, "the perfect crystal's states there": 0.18}, "PBEsol": {"the residual resistivity, in µΩ·cm": 272, "the same from each cell alone, µΩ·cm": [245, 334, 238], "the same from η of 0.2 to 0.6 eV, µΩ·cm": 273, "the same for the perfect crystal, which should give zero, µΩ·cm": 2.0, "states at the Fermi level, per eV and atom": 0.25, "the perfect crystal's states there": 0.19}, "LDA": {"the residual resistivity, in µΩ·cm": 267, "the same from each cell alone, µΩ·cm": [239, 327, 236], "the same from η of 0.2 to 0.6 eV, µΩ·cm": 268, "the same for the perfect crystal, which should give zero, µΩ·cm": 2.2, "states at the Fermi level, per eV and atom": 0.25, "the perfect crystal's states there": 0.19}}, "the methods' range, as % of their mean": 10, "the resistivity over the number of defects for each 100 of all the sites, µΩ·cm": {"r²SCAN": 25, "PBEsol": 23, "LDA": 23}, "each element's rough share of the states at the Fermi level within the atoms' spheres, in r²SCAN, %": {"Ir": 86, "Al": 9, "Cl": 5}, "the relaxed cells, in PBEsol": {"density, g/cm³": 10.1, "the perfect crystal's density, g/cm³": 13.6, "swelling over the perfect crystal with as many sites, % by volume (unsure by 0.5 points or more)": 11.5, "the largest principal strain of any cell against the perfect crystal, at equal volumes, % (unsure by up to 2 points)": 6.8, "rms move of the atoms from their sites, Å": 0.67, "shortest and typical distance from an atom of the first element to the nearest of the second, Å": {"Cl–Cl": [2.65, 2.88], "Cl–Ir": [2.25, 2.61], "Cl–Al": [2.17, 2.31], "Ir–Ir": [2.65, 2.91], "Ir–Al": [2.34, 2.49], "Al–Al": [2.54, 2.82]}}, "the first cell": {"vectors, Å": [[-0.007, -11.929, 6.259], [3.742, -6.06, -12.714], [15.816, 2.729, 2.604]], "atoms, Å": [["Al", 5.43, -10.63, -8.72], ["Al", 5.73, -16.7, -5.39], ["Al", 5.63, -13.81, -5.47], ["Al", 5.54, -13.5, -2.21], ["Al", 4.83, -10.83, -4.29], ["Al", 5.15, -10.7, -1.63], ["Al", 5.13, -10.64, 1.28], ["Al", 5.33, -10.41, 4.72], ["Al", 5.32, -7.88, -8.82], ["Al", 4.99, -7.91, -4.36], ["Al", 5.08, -7.71, -1.7], ["Al", 5.13, -7.65, 1.35], ["Al", 5.1, -7.72, 4.48], ["Al", 4.85, -4.29, -8.97], ["Al", 5.45, -5.08, -4.92], ["Al", 5.19, -4.89, -1.8], ["Al", 5.19, -4.46, 0.98], ["Al", 8.25, -10.38, -8.05], ["Al", 5.22, -13.64, 1.06], ["Al", 4.46, -2.46, -2.62], ["Al", 4.92, -1.62, 1.25], ["Al", 8.6, -16.66, -5.11], ["Al", 8.31, -13.72, -5.17], ["Al", 8.3, -13.58, -2.12], ["Al", 7.93, -10.42, -5.33], ["Al", 8.16, -10.61, -1.7], ["Al", 8.11, -10.62, 1.42], ["Al", 8.13, -10.46, 4.69], ["Al", 8.46, -7.67, -8.31], ["Al", 8.18, -7.68, -5.02], ["Al", 8.16, -7.74, -1.73], ["Al", 8.11, -7.55, 1.42], ["Al", 8.2, -7.51, 4.46], ["Al", 12.52, -13.1, -5.55], ["Al", 8.37, -4.88, -8.31], ["Al", 8.28, -4.88, -4.86], ["Al", 8.11, -4.69, -1.71], ["Al", 8.04, -4.61, 1.29], ["Al", 11.85, -10.7, -8.2], ["Al", 7.88, -13.46, 1.68], ["Al", 8.42, -1.62, -1.77], ["Al", 7.95, -1.64, 1.47], ["Al", 11.41, -7.7, -8.13], ["Al", 11.72, -16.51, -4.98], ["Al", 11.22, -13.68, -1.85], ["Al", 11.41, -10.57, -5.06], ["Al", 11.13, -10.61, -1.67], ["Al", 11.12, -10.63, 1.39], ["Al", 11.17, -10.65, 4.51], ["Al", 11.19, -7.65, -4.93], ["Al", 11.11, -7.67, -1.72], ["Al", 11.13, -7.63, 1.37], ["Al", 11.24, -7.59, 4.37], ["Al", 14.94, -14.24, -4.68], ["Al", 11.23, -4.71, -8.0], ["Al", 11.05, -4.68, -4.96], ["Al", 11.13, -4.66, -1.73], ["Al", 11.1, -4.73, 1.29], ["Al", 11.36, -4.46, 3.91], ["Al", 11.13, -1.68, -4.8], ["Al", 11.12, -1.61, -1.79], ["Al", 10.78, -1.49, 1.76], ["Al", 14.41, -7.55, -7.89], ["Al", 10.96, 1.24, 1.55], ["Al", 14.17, -13.49, -1.74], ["Al", 14.38, -10.67, -4.28], ["Al", 14.03, -10.61, -1.62], ["Al", 14.11, -10.67, 1.32], ["Al", 14.29, -10.64, 4.24], ["Al", 14.11, -7.62, -4.79], ["Al", 14.07, -7.55, -1.76], ["Al", 14.19, -7.68, 1.29], ["Al", 14.33, -7.63, 4.22], ["Al", 14.74, -7.91, 6.97], ["Al", 14.27, -4.61, -8.02], ["Al", 13.95, -4.67, -4.82], ["Al", 14.07, -4.67, -1.77], ["Al", 14.42, -4.77, 1.2], ["Al", 14.69, -4.76, 3.97], ["Al", 19.07, -10.9, -5.73], ["Al", 14.13, -1.68, -4.89], ["Al", 14.3, -1.89, -2.06], ["Al", 14.83, -1.9, 1.11], ["Al", 18.59, -8.0, -7.09], ["Al", 14.89, 1.05, 0.83], ["Al", 17.75, -4.66, -8.61], ["Al", 18.49, -14.01, -3.03], ["Al", 16.69, -10.72, -1.8], ["Al", 17.08, -10.71, 1.15], ["Al", 1.76, -13.56, 1.28], ["Al", 16.85, -7.24, -4.53], ["Al", 17.38, -7.87, -1.58], ["Al", 1.7, -10.61, -1.46], ["Al", 1.95, -10.66, 1.3], ["Al", 2.06, -10.71, 4.26], ["Al", 18.42, -4.5, -6.07], ["Al", 17.51, -5.08, -1.51], ["Al", 1.98, -7.75, -1.53], ["Al", 2.12, -7.78, 1.27], ["Al", 2.11, -7.67, 4.31], ["Al", 17.85, -13.09, -0.29], ["Al", 16.86, -2.14, -2.49], ["Al", 2.02, -4.84, -1.86], ["Al", 2.05, -4.72, 1.17], ["Al", 2.02, -1.68, -1.99], ["Al", 2.07, -1.66, 1.04], ["Cl", 3.09, -13.58, -4.78], ["Cl", 4.25, -11.12, -6.42], ["Cl", 19.35, -6.33, -8.58], ["Cl", 3.17, -7.8, -5.87], ["Cl", 3.21, -5.45, -3.97], ["Cl", 3.91, -3.53, -5.78], ["Cl", 5.87, -12.01, 3.08], ["Cl", 6.22, -8.49, -6.39], ["Cl", 10.43, -14.22, -5.58], ["Cl", 5.01, -5.92, -7.09], ["Cl", 5.99, -5.54, 3.1], ["Cl", 6.98, -3.98, -6.63], ["Cl", 6.38, -2.09, -1.13], ["Cl", 9.75, -11.7, -3.68], ["Cl", 9.28, -2.46, -6.29], ["Cl", 14.13, -11.09, -6.5], ["Cl", 16.07, -12.3, -4.4], ["Cl", 12.28, -2.89, 0.54], ["Cl", 13.49, -1.91, 2.97], ["Cl", 13.22, -0.35, 0.17], ["Cl", 17.47, -9.8, -4.76], ["Cl", 16.2, -9.22, -7.31], ["Cl", 15.96, -5.03, -3.84], ["Cl", 15.79, -3.63, -6.62], ["Cl", 17.77, -2.76, -4.64], ["Ir", 0.68, -6.36, 2.64], ["Ir", 0.59, -0.24, -0.48], ["Ir", 4.34, -15.35, -7.02], ["Ir", 3.21, -12.15, -2.84], ["Ir", 3.55, -12.05, -0.13], ["Ir", 3.45, -12.26, 2.75], ["Ir", 3.38, -9.32, -7.78], ["Ir", 3.45, -9.29, -2.94], ["Ir", 3.65, -9.16, -0.11], ["Ir", 3.65, -9.2, 2.84], ["Ir", 4.08, -6.19, -10.33], ["Ir", 3.66, -6.19, -0.19], ["Ir", 3.55, -6.14, 2.83], ["Ir", 3.51, -14.43, -1.49], ["Ir", 3.57, -3.27, -0.43], ["Ir", 3.58, -0.19, -0.43], ["Ir", 7.25, -15.27, -6.88], ["Ir", 6.95, -15.17, -3.71], ["Ir", 7.33, -12.3, -6.89], ["Ir", 6.81, -12.19, -3.82], ["Ir", 6.74, -12.18, -0.37], ["Ir", 7.18, -9.23, -10.02], ["Ir", 6.78, -9.34, -3.28], ["Ir", 6.67, -9.16, -0.12], ["Ir", 6.68, -9.03, 2.94], ["Ir", 7.04, -6.27, -9.98], ["Ir", 6.7, -6.41, -3.31], ["Ir", 6.68, -6.21, -0.24], ["Ir", 6.62, -3.46, -3.48], ["Ir", 6.38, -3.12, 2.88], ["Ir", 6.58, 0.06, 0.07], ["Ir", 9.88, -15.25, -3.29], ["Ir", 10.41, -12.04, -6.82], ["Ir", 9.6, -12.01, -0.18], ["Ir", 9.6, -12.07, 2.93], ["Ir", 9.84, -9.19, -6.57], ["Ir", 9.68, -9.14, -3.38], ["Ir", 9.62, -9.12, -0.16], ["Ir", 9.61, -9.11, 2.93], ["Ir", 9.9, -9.06, 6.08], ["Ir", 10.04, -6.27, -9.76], ["Ir", 9.73, -6.27, -6.54], ["Ir", 9.65, -6.24, -3.26], ["Ir", 9.63, -6.14, -0.22], ["Ir", 9.66, -6.13, 2.86], ["Ir", 9.61, -3.29, -3.21], ["Ir", 9.56, -3.12, -0.07], ["Ir", 9.4, -3.14, 3.02], ["Ir", 9.55, -0.16, -0.09], ["Ir", 12.91, -15.0, -3.27], ["Ir", 12.64, -12.04, -3.24], ["Ir", 12.51, -12.19, -0.19], ["Ir", 12.59, -12.12, 2.91], ["Ir", 12.81, -8.95, -6.49], ["Ir", 12.58, -9.13, -3.27], ["Ir", 12.58, -9.16, -0.17], ["Ir", 12.63, -9.15, 2.81], ["Ir", 12.87, -9.06, 5.68], ["Ir", 12.88, -6.11, -9.54], ["Ir", 12.76, -6.11, -6.42], ["Ir", 12.55, -6.16, -3.3], ["Ir", 12.61, -6.19, -0.23], ["Ir", 12.8, -6.09, 2.76], ["Ir", 12.63, -3.18, -6.45], ["Ir", 12.56, -3.19, -3.36], ["Ir", 15.75, -6.06, -9.31], ["Ir", 13.26, -9.51, 8.32], ["Ir", 15.5, -12.12, -0.23], ["Ir", 15.62, -12.16, 2.78], ["Ir", 15.55, -8.86, -3.09], ["Ir", 15.6, -9.12, -0.21], ["Ir", 15.77, -9.19, 2.67], ["Ir", 16.16, -9.41, 5.47], ["Ir", 16.88, -6.31, -6.82], ["Ir", 15.69, -6.29, -0.31], ["Ir", 16.05, -6.38, 2.56], ["Ir", 16.29, -6.52, 5.4], ["Ir", 15.86, -3.39, -0.57], ["Ir", 16.4, -3.51, 2.34], ["Ir", 16.29, -0.46, -0.73], ["Ir", 0.71, -3.18, -0.55]]}, "notes_on_the_results": {"doubts": ["In the relaxation up to 35% of a cell's atoms on sites moved by over 0.6 Å, so the lattice has partly rebuilt itself, and the name says only how it began.", "A cell changed its shape by 7%, which a film's surroundings might not allow.", "A relaxation stopped early, with forces of up to 0.15 eV/Å and pressures of up to 0.1 GPa."]}, "run_times": ["relaxations with the learned potential PET-MAD, and not DFT, 4 runs (212 atoms): 33 to 687 s each on 4 vCPUs (AMD EPYC, Intel Xeon).", "PBEsol relaxation, in VASP, 10 runs (212 atoms): 726 to 5,377 s each on 32 vCPUs (AMD EPYC, Intel Xeon).", "r²SCAN single point with optical matrix elements, in VASP, 6 runs (212 atoms): 1,702 to 3,726 s each on 32 vCPUs (AMD EPYC).", "PBEsol single point with optical matrix elements, in VASP, 6 runs (212 atoms): 1,143 to 2,904 s each on 32 vCPUs (AMD EPYC).", "LDA single point with optical matrix elements, in VASP, 6 runs (212 atoms): 776 to 2,019 s each on 32 vCPUs (AMD EPYC, Intel Xeon)."]}